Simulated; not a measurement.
{"material": "amorphous SiO₂/largely crystalline HfO₂ with an oxide layer of 75% Pa and 25% Ga", "family": "dipole layers between amorphous silica and largely crystalline hafnia", "design": {"dopant": "Pa", "codopant": "Ga", "share": 25}, "added_cations_1e14_per_cm2": {"Ga": 1.81, "Pa": 5.44}, "method": "Learned potentials made this structure. NEP89 quenched the two films, and PET-MAD relaxed them, and then, with every mass set to 25 u, melted the middle of the stack at 5000 K, held it at 3200 K for 4.5 ps, cooled it to 1400 K in 9 ps and then to 100 K, and relaxed it. r²SCAN at 500 eV (PAW, Γ point, dipole correction) then relaxed it for up to 12 steps, towards 0.12 eV/Å. Atoms tagged 0 stayed where the potentials put them, and those tagged 2 moved as one body. The undoped stacks' and crystalline oxides' values were calculated beforehand in the DFT code, with the same PAW files. A threshold shift is the vacuum step of a blank, which is the same stack with a layer of HfO₂, less this stack's.", "check_against_measurements": "This method missed its check: for six elements, differences between mean shifts were 0.32 V off, where 0.25 was allowed and predicting no change gives 0.44. That supports a large change's direction, and not its size. The other quantities are unchecked. No measured shift was compared for Ga. No measured shift was compared for Pa.", "limits": "There is no silicon channel, gate metal or fixed charge, and the layer was put at the interface by hand. The potentials have no explicit long-range electrostatics. PET-MAD's energies favour large dipoles more than r²SCAN's do, so it probably exaggerates differences between layers. The slab's free faces can set its gap. The melt's height is fixed by an assumed volume for each oxide, which the added thickness mostly repeats.", "note": "This is one small glass. Its step scatters from glass to glass by 0.6 to 1.2 V, depending on the layer, so only the mean of many is a prediction. A state's shares are as the DFT code divides it among the atoms, and another division would give other shares.", "zero_of_the_shifts": "The blank only adds HfO₂ to HfO₂, which should shift nothing, yet its vacuum step lies 0.26 ± 0.05 V from that of the stack with no layer, for an unknown cause. So the zero of these shifts is unsure by about that much, and those from the blank were mostly more negative than the measured ones. This layer's mean shift is negative from the blank and positive from the stack with no layer, so the calculation doesn't show which way it moves a threshold.", "threshold_shift_of_all_cells_V": {"mean": -0.136, "standard_error": 0.065, "cells": 128, "mean_from_the_stack_with_no_layer": 0.129}, "r2SCAN": {"vacuum_step_hafnia_less_silica_eV": -0.206, "slab_gap_eV": 2.023, "highest_filled_state_shares": {"Si": 0.0, "O": 0.95, "Hf": 0.05, "Pa": 0.0, "Ga": 0.0}, "lowest_empty_state_shares": {"Si": 0.02, "O": 0.13, "Hf": 0.0, "Pa": 0.84, "Ga": 0.0}, "threshold_shift_V": -1.815, "largest_force_left_eV_per_angstrom": 0.583, "dopants": {"Ga": {"effective_coordination_number": 3.98, "oxygen_bond_angstrom": 1.845, "share_of_its_oxygens_on_Si": 0.43, "share_of_its_oxygens_on_Hf": 0.43}, "Pa": {"effective_coordination_number": 4.98, "oxygen_bond_angstrom": 2.141, "share_of_its_oxygens_on_Si": 0.21, "share_of_its_oxygens_on_Hf": 0.64}}, "Si_O_Si_bridges": 42, "oxygens_on_one_Si": 12, "O_O_bonds": 0}, "structure_from_the_learned_potentials": {"cell_angstrom": [10.5, 10.5, 30.0], "elements": "Si O Si O Si O Si Si O O O Si O Si O O O Si O O O O Si O Si O O O O Si O O O O O O Si Si Si Si Si O O O O O Si O O O O O O O O O Si O O O Si Si O O O Si O Si O O Si Si O O Hf Hf O O Hf O Hf O O O O Hf Hf O Hf O Hf O O Hf O O O O O Hf O Hf O O O O Hf O O O O Hf O O Hf O O Hf Hf O O Hf O Hf Hf O Hf O O O Hf O O O Hf O O O O O O Hf Hf O O O O Pa Ga O Pa O O O Pa Ga O O O O O Pa O O O O O Pa Pa O", "tags": "01010000111111011111110110011001001011101000011110000010000101001101001012122112212112211222111221112121111122121111221112221212122122122212122211111111111111111111111111", "positions_angstrom": [[3.743, 9.258, 7.491], [3.273, 2.989, 10.997], [0.996, 9.025, 6.65], [5.888, 2.567, 11.211], [5.669, 6.847, 7.657], [3.729, 0.395, 7.705], [1.188, 6.043, 6.33], [9.689, 3.949, 6.099], [6.792, 10.376, 12.063], [9.537, 1.794, 14.382], [6.291, 2.87, 17.408], [8.696, 0.749, 9.465], [2.771, 3.453, 13.606], [9.481, 4.788, 11.465], [6.398, 7.084, 9.082], [8.662, 5.307, 18.412], [8.334, 4.103, 15.017], [2.09, 4.317, 14.799], [10.365, 4.366, 10.146], [8.11, 9.76, 9.838], [3.891, 1.179, 12.84], [6.939, 5.395, 20.415], [3.985, 4.706, 6.452], [2.82, 4.214, 16.234], [9.554, 0.18, 14.211], [5.349, 4.508, 5.526], [6.988, 3.467, 7.36], [9.283, 3.74, 12.658], [7.778, 6.688, 13.932], [10.188, 5.199, 8.764], [9.614, 4.097, 7.726], [5.078, 9.627, 14.421], [8.946, 6.193, 9.049], [3.477, 3.138, 6.69], [10.318, 6.054, 11.973], [4.702, 2.614, 8.772], [2.839, 2.319, 12.426], [6.947, 9.267, 10.931], [4.733, 3.201, 10.307], [4.295, 1.884, 7.387], [9.583, 3.386, 14.263], [2.595, 9.152, 6.342], [4.532, 5.652, 7.702], [8.241, 4.316, 5.393], [0.747, 9.041, 8.26], [9.539, 1.246, 10.767], [1.177, 6.905, 11.855], [7.68, 7.772, 11.152], [1.18, 7.736, 10.453], [8.18, 1.117, 6.355], [0.695, 7.567, 5.983], [9.844, 1.242, 8.365], [0.072, 10.287, 6.161], [0.232, 5.026, 5.513], [1.343, 10.29, 10.495], [2.716, 5.594, 5.926], [6.854, 4.629, 6.208], [5.634, 1.477, 6.575], [7.288, 1.22, 8.766], [4.92, 4.843, 10.234], [9.772, 1.103, 6.713], [1.607, 7.35, 14.669], [5.046, 8.304, 7.154], [3.22, 8.6, 8.884], [7.921, 5.259, 11.07], [7.755, 6.588, 10.064], [6.85, 6.189, 6.718], [1.653, 8.989, 9.577], [0.929, 5.877, 7.941], [10.278, 2.436, 5.915], [0.363, 0.653, 11.54], [7.044, 1.832, 7.27], [0.235, 2.542, 17.676], [3.058, 3.009, 22.594], [1.745, 1.43, 18.119], [1.809, 6.501, 24.18], [5.912, 4.755, 24.604], [1.062, 3.054, 20.17], [3.225, 9.927, 20.478], [0.662, 4.752, 24.607], [1.809, 3.003, 24.18], [4.891, 1.126, 16.542], [8.307, 3.002, 22.594], [3.273, 2.704, 18.677], [6.018, 2.85, 19.944], [9.721, 8.251, 23.076], [7.059, 3.003, 24.181], [9.773, 4.954, 20.856], [7.19, 9.121, 18.205], [0.664, 8.252, 24.6], [4.471, 8.255, 23.076], [5.586, 10.005, 22.791], [5.664, 9.008, 16.93], [6.956, 4.281, 18.683], [6.426, 2.31, 13.969], [0.664, 1.254, 24.603], [8.306, 6.506, 22.594], [9.085, 9.908, 18.351], [9.415, 0.904, 20.857], [0.006, 9.516, 19.798], [3.105, 4.757, 24.552], [5.227, 6.552, 20.166], [0.335, 6.5, 22.791], [1.482, 0.461, 19.928], [5.495, 6.718, 15.312], [0.49, 4.019, 14.744], [10.061, 8.692, 16.791], [4.394, 1.055, 20.873], [0.337, 3.004, 22.79], [3.055, 10.002, 22.592], [10.132, 7.505, 18.765], [9.722, 4.751, 23.077], [1.747, 8.41, 20.255], [4.51, 4.744, 21.006], [4.216, 5.693, 16.519], [4.533, 8.341, 20.901], [8.356, 1.257, 24.552], [1.808, 10.002, 24.177], [10.147, 3.952, 18.934], [8.083, 8.207, 16.569], [9.46, 8.296, 21.022], [9.722, 1.254, 23.076], [5.913, 1.253, 24.606], [7.057, 6.504, 24.179], [4.995, 1.58, 18.622], [3.106, 8.253, 24.551], [1.737, 7.216, 18.611], [3.106, 1.255, 24.545], [3.241, 6.272, 19.655], [8.353, 4.754, 24.549], [4.471, 4.755, 23.077], [1.305, 1.799, 12.167], [8.357, 8.254, 24.552], [8.306, 10.005, 22.595], [8.702, 6.542, 20.238], [5.585, 3.004, 22.792], [3.056, 6.504, 22.594], [5.914, 8.256, 24.603], [2.626, 8.549, 14.94], [0.333, 10.002, 22.79], [1.18, 9.295, 17.885], [4.474, 1.253, 23.075], [7.06, 10.004, 24.181], [5.585, 6.506, 22.789], [6.942, 7.712, 19.517], [1.215, 5.229, 18.716], [10.388, 10.016, 15.403], [4.464, 6.769, 10.906], [5.77, 2.452, 15.649], [5.386, 8.72, 10.73], [3.676, 9.804, 16.196], [2.412, 5.926, 14.518], [5.347, 5.549, 18.217], [3.729, 10.425, 18.541], [6.71, 4.998, 13.903], [5.723, 1.304, 12.575], [1.1, 7.782, 13.182], [5.315, 4.258, 15.324], [10.225, 10.308, 12.761], [8.067, 10.045, 14.373], [0.507, 7.203, 15.835], [2.608, 4.248, 20.296], [2.266, 0.834, 16.313], [5.389, 6.284, 12.608], [6.602, 0.342, 19.167], [3.18, 7.266, 17.185], [2.598, 6.138, 11.697], [7.548, 1.628, 20.709], [6.691, 8.472, 14.785], [8.426, 2.858, 19.283]]}, "structure_after_r2SCAN": {"cell_angstrom": [10.5, 10.5, 30.0], "elements": "Si O Si O Si O Si Si O O O Si O Si O O O Si O O O O Si O Si O O O O Si O O O O O O Si Si Si Si Si O O O O O Si O O O O O O O O O Si O O O Si Si O O O Si O Si O O Si Si O O Hf Hf O O Hf O Hf O O O O Hf Hf O Hf O Hf O O Hf O O O O O Hf O Hf O O O O Hf O O O O Hf O O Hf O O Hf Hf O O Hf O Hf Hf O Hf O O O Hf O O O Hf O O O O O O Hf Hf O O O O Pa Ga O Pa O O O Pa Ga O O O O O Pa O O O O O Pa Pa O", "tags": "01010000111111011111110110011001001011101000011110000010000101001101001012122112212112211222111221112121111122121111221112221212122122122212122211111111111111111111111111", "positions_angstrom": [[3.743, 9.258, 7.491], [3.448, 3.131, 11.062], [0.996, 9.025, 6.65], [6.066, 2.648, 11.104], [5.669, 6.847, 7.657], [3.729, 0.395, 7.705], [1.188, 6.043, 6.33], [9.689, 3.949, 6.099], [7.044, 10.426, 11.936], [9.916, 1.67, 14.312], [7.11, 2.328, 17.242], [8.716, 0.724, 9.456], [3.052, 3.158, 13.734], [9.584, 4.784, 11.486], [6.398, 7.084, 9.082], [9.591, 4.726, 18.252], [8.601, 3.839, 15.08], [2.385, 4.251, 14.739], [10.419, 4.37, 10.136], [8.178, 9.688, 9.726], [4.102, 1.051, 12.564], [7.819, 4.797, 20.229], [3.985, 4.706, 6.452], [3.124, 4.447, 16.167], [10.006, 0.059, 14.129], [5.349, 4.508, 5.526], [6.988, 3.467, 7.36], [9.492, 3.726, 12.691], [8.169, 6.262, 13.719], [10.188, 5.199, 8.764], [9.614, 4.097, 7.726], [5.809, 9.085, 14.335], [8.946, 6.193, 9.049], [3.477, 3.138, 6.69], [10.416, 6.068, 11.944], [4.702, 2.614, 8.772], [3.036, 2.25, 12.375], [7.047, 9.254, 10.868], [4.858, 3.286, 10.265], [4.295, 1.884, 7.387], [9.891, 3.27, 14.267], [2.595, 9.152, 6.342], [4.532, 5.652, 7.702], [8.241, 4.316, 5.393], [0.747, 9.041, 8.26], [9.61, 1.183, 10.755], [1.19, 7.019, 11.814], [7.682, 7.719, 11.154], [0.972, 7.97, 10.522], [8.18, 1.117, 6.355], [0.695, 7.567, 5.983], [9.844, 1.242, 8.365], [0.072, 10.287, 6.161], [0.232, 5.026, 5.513], [1.541, 10.45, 10.331], [2.716, 5.594, 5.926], [6.854, 4.629, 6.208], [5.634, 1.477, 6.575], [7.288, 1.22, 8.766], [5.089, 4.92, 10.181], [9.772, 1.103, 6.713], [2.152, 7.196, 14.479], [5.046, 8.304, 7.154], [3.22, 8.6, 8.884], [8.012, 5.202, 11.072], [7.763, 6.522, 10.071], [6.85, 6.189, 6.718], [1.688, 9.037, 9.554], [0.929, 5.877, 7.941], [10.278, 2.436, 5.915], [0.542, 0.7, 11.425], [7.044, 1.832, 7.27], [1.093, 1.939, 17.526], [3.955, 2.352, 22.419], [2.564, 0.806, 18.094], [2.706, 5.844, 24.005], [6.809, 4.099, 24.429], [1.963, 2.401, 19.948], [4.136, 9.313, 20.321], [1.56, 4.095, 24.432], [2.707, 2.347, 24.005], [5.685, 0.608, 16.358], [9.204, 2.346, 22.42], [4.153, 2.198, 18.552], [6.906, 2.276, 19.76], [10.618, 7.594, 22.901], [7.956, 2.347, 24.006], [10.602, 4.293, 20.714], [8.013, 8.575, 18.14], [1.562, 7.595, 24.426], [5.369, 7.599, 22.901], [6.483, 9.348, 22.616], [6.52, 8.541, 16.801], [7.869, 3.704, 18.483], [6.697, 2.259, 13.752], [1.561, 0.597, 24.428], [9.203, 5.85, 22.419], [9.838, 9.428, 18.372], [10.276, 0.315, 20.72], [0.862, 9.002, 19.756], [4.002, 4.1, 24.378], [6.137, 5.943, 19.901], [1.232, 5.843, 22.616], [2.397, -0.138, 19.994], [6.178, 6.256, 15.309], [0.776, 3.926, 14.787], [10.829, 8.608, 16.691], [5.335, 0.408, 20.706], [1.234, 2.347, 22.615], [3.953, 9.346, 22.418], [10.96, 7.081, 18.528], [10.619, 4.095, 22.902], [2.665, 7.775, 19.92], [5.326, 4.212, 20.766], [4.912, 5.36, 16.688], [5.371, 7.659, 20.679], [9.253, 0.6, 24.377], [2.705, 9.345, 24.003], [11.002, 3.33, 18.798], [8.945, 7.863, 16.428], [10.424, 7.616, 20.866], [10.619, 0.597, 22.902], [6.811, 0.597, 24.431], [7.955, 5.848, 24.004], [5.839, 1.033, 18.442], [4.003, 7.597, 24.376], [2.448, 6.681, 18.304], [4.003, 0.599, 24.371], [4.265, 5.515, 18.892], [9.25, 4.098, 24.374], [5.369, 4.098, 22.902], [1.472, 1.856, 12.066], [9.254, 7.598, 24.378], [9.203, 9.348, 22.42], [9.589, 5.916, 20.085], [6.482, 2.347, 22.617], [3.954, 5.847, 22.419], [6.812, 7.6, 24.428], [3.341, 8.257, 14.494], [1.23, 9.346, 22.616], [1.882, 9.175, 17.839], [5.371, 0.597, 22.9], [7.957, 9.347, 24.006], [6.482, 5.849, 22.614], [7.848, 7.162, 19.443], [1.987, 4.749, 18.818], [10.955, 9.914, 15.257], [4.692, 6.78, 11.088], [6.396, 2.077, 15.569], [5.464, 8.778, 10.744], [4.419, 9.292, 16.041], [2.592, 5.706, 14.018], [6.509, 5.132, 17.963], [4.524, 9.909, 18.374], [6.948, 4.664, 13.916], [5.922, 1.299, 12.376], [1.205, 7.74, 13.244], [5.661, 3.825, 15.462], [10.59, 10.241, 12.638], [8.57, 9.837, 14.319], [1.394, 7.084, 15.923], [3.46, 3.651, 20.122], [3.107, 0.34, 16.231], [5.523, 5.99, 12.674], [7.411, -0.21, 19.024], [3.962, 7.164, 16.961], [2.645, 6.401, 11.393], [8.384, 1.042, 20.562], [7.482, 8.063, 14.795], [9.3, 2.254, 19.145]]}, "run_times": ["melt and quench of 2 cells with the learned potential PET-MAD, 64 runs (170 atoms): 2,707 to 6,638 s each on 4 vCPUs (AMD EPYC, Intel Xeon).", "r²SCAN relaxation, 128 runs (170 atoms): 291 to 1,567 s each on 16 vCPUs (AMD EPYC, Intel Xeon).", "HSE06 single point, 4 runs (170 atoms): 476 to 1,054 s each on 16 vCPUs (AMD EPYC, Intel Xeon)."]}